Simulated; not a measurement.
{"formula": "MgCuSn2As4", "space_group": "I-4", "property": "Mössbauer parameters", "of": {"nucleus": "119Sn"}, "method": {"name": "r²SCAN+rVV10", "program": "dft", "known_error": "In our tests its isomer shifts missed 27 measured ones by 0.12 mm/s on average, and its splittings were typically a quarter off, and too large for tin(II)."}, "notes": ["The parameters are for atoms at rest. Velocities are for the γ ray of 23.87 keV. The splitting has the sign of eQVzz, for the excited level's tabulated quadrupole moment Q of −132 mb (Stone, IAEA, INDC(NDS)-0833, 2021). A site's number counts its element's sites in the structure's order.", "The isomer shift is against CaSnO₃ or SnO₂, from the density at the nucleus by a straight line that is fitted to the measured shifts of 27 sites. How well it ranks similar crystals hasn't been tested.", "Spin–orbit coupling is left out, which can move the gradients at and beside Sn. In our tests it moved some heavy elements' by next to nothing, and Bi's in Bi₂Se₃ by over half."], "values": {"sites": {"Sn1": {"isomer_shift_mm_per_s": 1.86, "quadrupole_splitting_mm_per_s": 0.09, "Vzz_1e21_V_per_m2": -1.15, "asymmetry": 0, "Vzz_axis": "along c"}, "Sn2": {"isomer_shift_mm_per_s": 1.89, "quadrupole_splitting_mm_per_s": -0.09, "Vzz_1e21_V_per_m2": 1.12, "asymmetry": 0, "Vzz_axis": "along c"}}, "mean_isomer_shift_mm_per_s": 1.87}, "structure": {"cell": {"a": 5.882, "c": 11.766}, "sites": [["Mg", "2a", 0, 0, 0], ["Cu", "2c", 0, 0.5, 0.25], ["Sn", "2b", 0, 0, 0.5], ["Sn", "2d", 0, 0.5, 0.75], ["As", "8g", 0.2289, 0.2675, 0.1327]], "relaxed_in": "r²SCAN+rVV10", "starting_structure": "a calculated one from the Open Quantum Materials Database"}, "ground_state": {"method": "r²SCAN+rVV10", "program": "dft", "energy_above_hull_meV_per_atom": 63, "magnetic_order": "none"}, "notes_on_the_results": {"notes": ["By Löwdin's projections, Sn1's valence shell holds 1.32 s and 2.24 p electrons, of which the p orbital along the axis of Vzz holds 0.74 electrons, and the two across it 0.75 each on average; Sn2's valence shell holds 1.34 s and 2.23 p electrons, of which the p orbital along the axis of Vzz holds 0.75 electrons, and the two across it 0.74 each on average. These counts move charge from anions to cations, so they compare only between sites with like neighbours, and to about 0.03 electron. In our tests an imbalance of under 0.2 electron followed the gradient poorly. In a few test crystals an s electron was worth about +3.6 mm/s of shift, and a p electron −0.4."]}, "run_times": {"this_property": ["r²SCAN+rVV10 single point with electric field gradients, 2 runs (8 atoms): 21 s (972 k-points) and 31 s (2,000 k-points) on 16 vCPUs (AMD EPYC).", "r²SCAN+rVV10 single point (8 atoms, 432 k-points): 51 s on 4 vCPUs (AMD EPYC).", "Together these used 17 vCPU-minutes."]}}